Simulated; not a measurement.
{"formula": "Mg4IrZn2", "space_group": "R-3m", "property": "Bader charges", "method": {"name": "r²SCAN, with Bader's analysis of the density", "program": "our DFT code", "known_error": "In our tests on over 100 crystals, our DFT code's and VASP's mean charges of an element differed by 0.01 e in the median, and by about 0.3 e at most, in perchlorates, where our DFT code's match a calculation with all the electrons."}, "notes": ["Sites are numbered by element in the order of the structure's list, and are given only where an element's atoms differ by 0.05 e or more.", "A Bader charge is not an oxidation state: in a salt it's usually smaller, and in an alloy it also counts how the atoms share the space.", "Our own script averages the atoms' charges, and gives any maximum of the density on a bond between two like atoms of a non-metal or metalloid to those atoms.", "Electrons between the atoms, as in an electride, count as an atom's unless the density has a maximum there.", "The values leave out spin–orbit coupling."], "values": {"mean_charges_e": {"Mg": 1.52, "Ir": -2.87, "Zn": -1.6}, "charges_of_unlike_sites_e": {"Mg1": 1.47, "Mg2": 1.57}, "mean_basin_volumes_Å3": {"Mg": 6.8, "Ir": 34.2, "Zn": 31.6}}, "structure": {"cell": {"a": 4.465, "c": 21.686}, "sites": [["Mg", "6c", 0, 0, 0.1263], ["Mg", "6c", 0, 0, 0.3754], ["Ir", "3a", 0, 0, 0], ["Zn", "6c", 0, 0, 0.2554]], "relaxed_in": "r²SCAN", "starting_structure": "a calculated one from the Alexandria database"}, "ground_state": {"method": "r²SCAN", "program": "our DFT code", "energy_above_hull_meV_per_atom": 85, "magnetic_order": "none"}, "run_times": {"this_property": ["Our DFT code, r²SCAN single point with Bader charges (7 atoms, 864 k-points): 24 s on 4 vCPUs (Intel Xeon)."]}}